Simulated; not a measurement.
{"subject": "SnO₂ with Zr on 3.12% of the Sn sites (8.6×10²⁰ cm⁻³)", "series": ["Dopants on 3.12% of the Sn sites of SnO₂ (8.6×10²⁰ cm⁻³)", "Zr on Sn in SnO₂"], "host": {"name": "SnO₂", "space_group": "P4_2/mnm", "conventional_vectors_ang": {"a": [4.759, 0.0, 0.0], "b": [0.0, 4.759, 0.0], "c": [0.0, 0.0, 3.201]}, "about": "Its lattice was relaxed beforehand in our DFT code, with r²SCAN.", "conduction_edge_at": "Γ", "valence_edge_at": "Γ"}, "cell": {"about": "One neutral dopant in a periodic cell with the undoped lattice, so the dopants form an ordered array, all of them substitutional, with no pairs, clusters or compensating defects. It doesn't show whether so much can be dissolved, or how much of it would be active in a real sample. In particular, one neutral dopant can't form a negative DX centre by taking another's electron.", "formula": "Sn31O64Zr", "nearest_dopants_apart_ang": 11.5, "vectors_ang": [[9.519, 0.0, 6.402], [0.0, 9.519, 6.402], [-9.519, 0.0, 6.402]]}, "structure": {"method": "r²SCAN in VASP 6.6.1 (our patched build), on a k-mesh of 3×3×3, through Γ, with our own optimiser. PBEsol first relaxed 6 starts with no symmetry in a cell of 72 atoms: the dopant on its site, with its neighbours moved out or in, with a bond broken in either of two ways, and shaken. r²SCAN then relaxed the lowest few there, each with the symmetry that it nearly had, and the best once more with no symmetry and a bond stretched. The lowest, and up to three others that might be lower at this concentration, were then relaxed in this cell. A form with less symmetry is taken only if it's lower by about 0.03 eV. In r²SCAN, a dopant whose valence differs from the replaced atom's began with a moment, and unless one is given lost it, or was lower without it. A hybrid's own relaxation, which wasn't run, might trap a carrier that this leaves free.", "site": "Sn site, beside 6 O", "point_group": "mmm", "keeps_the_site's_symmetry": true, "dopant's_move_ang": 0.0, "bonds_ang": ["O 2.086", "O 2.086", "O 2.094", "O 2.094", "O 2.094", "O 2.094"], "the_replaced_atom's_bonds_ang": ["O 2.058", "O 2.058", "O 2.067", "O 2.067", "O 2.067", "O 2.067"], "atoms_near_the_dopant_ang": ["Zr 0.000 0.000 0.000", "O 1.475 1.475 0.000", "O -1.475 -1.475 0.000", "O 0.932 -0.932 -1.627", "O 0.932 -0.932 1.627", "O -0.932 0.932 -1.627", "O -0.932 0.932 1.627", "Sn 0.000 0.000 3.216", "Sn 0.000 0.000 -3.216", "O 1.451 -3.297 0.000", "O 3.297 -1.451 0.000", "O -3.297 1.451 0.000", "O -1.451 3.297 0.000", "Sn 2.383 -2.383 -1.607", "Sn 2.383 -2.383 1.607", "Sn -2.383 2.383 -1.607", "Sn -2.383 2.383 1.607", "Sn 2.391 2.391 1.600", "Sn -2.391 -2.391 1.600", "Sn 2.391 2.391 -1.600", "Sn -2.391 -2.391 -1.600", "O 1.457 1.457 3.198", "O -1.457 -1.457 3.198", "O 1.457 1.457 -3.198", "O -1.457 -1.457 -3.198"]}, "lattice_strain": {"method": "r²SCAN in VASP 6.6.1 (our patched build): the doped cell's stress, less the undoped cell's and corrected for the plane waves' cutoff and the forces left on its atoms, over the host's stiffness. This is the strain that would free the cell, to first order, averaged over the dopant's orientations. It includes the free carriers' own effect. The bands below are at the undoped lattice, and the gap's further change is the undoped host's under this strain, in r²SCAN.", "known_error": "Against measured lattices, for 17 dopants in Si, Ge, diamond, GaAs, GaSb and two oxides, the median error in the strain over the dopants' density was 0.25 Å³, or 9%, with every sign right, which passed our check. In those oxides, Nb's in SrTiO₃ was 1% too large, and Sn's in In₂O₃ 37% too small. It has no layered host.", "mean_linear_strain_percent": 0.074, "by_axis_percent": {"across c": 0.078, "along c": 0.067}, "linear_strain_over_the_dopants'_density_ang3": 0.86, "gap's_further_change_eV": -0.026}, "bands": {"method": "Each method is a self-consistent run in VASP 6.6.1 (our patched build) on the structure above, with a Gaussian smearing of 0.08 eV and no spin–orbit coupling. Our own script unfolds its orbitals by projecting them on the host's Bloch states. A doped cell's band edge is where most of the weight of the host's edge state has gone, so the dopant's own states may lie in the gap beyond it. Where the dopant splits degenerate states, an edge or valley is the mean of those that fold onto one k-point of the cell. Changes are from the same cell with no dopant, and an edge's own shift is against the mean potential at the cores of the host's atoms beyond the dopant's neighbours. A share on an atom is that of the weight within all the atoms' spheres. Carriers count as free where over half of their orbital (or 35%, if that gives a whole number of them) lies on the host's few states nearest the edge, or nearly all on its nearest dozen, and the edge itself holds some. Two filled orbitals that share one such state evenly count as one. The plane waves reach 430 eV, with the PAW files O_GW, Sn_d and Zr_sv. The array folds host states near the conduction edge onto each other, and the dopant's self-consistent potential mixes them. The scattering potential is the root-mean-square matrix element between those that first become nearly level, about 1.28 eV from the edge and 0.66 Å⁻¹ apart, times the cell's volume. Where a second band is nearly level at the same wavevector, the mean includes the element with it too, which may be zero by symmetry. In the Born approximation the rate of scattering between them goes as its square. It isn't a mobility, and says nothing of scattering between other states. It's left out where the dopant mixes them strongly with further levels. Levels are from the doped cell's valence edge, and their ranges are over the k-points that were run. The dopant's own are the states with over a quarter of their weight on it, within the energies that were looked at.", "known_error": "For 11 isovalent dopants in tetrahedral hosts and In₂O₃, HSE06's change of gap, with the lattice free, always had the measured sign, and a median error of 0.02 eV, or 18% (15 to 34% in the meta-GGAs). It missed our check on the differences between one host's dopants. In our tests on F in ZnO and Al in Si, a cutoff of 620 eV with finer grids moved the meta-GGAs' change of gap, Fermi level and mass by at most 1%. For Al in 54 atoms of Si, a finer k-mesh moved HSE06's by 3%, 1% and under 1%. The array's shape matters. For 147 dopants in two shapes of cell, scaled to one concentration, r²SCAN's change of gap differed by a median of 0.012 eV (28% of it), and for one in ten by over 0.04 eV, or more than its own size.", "HSE06, a screened hybrid": {"k_mesh": "2×2×2, shifted off Γ", "spin": "It was run without spin.", "outcome": "It gives no free carriers.", "undoped_gap_eV": 2.827, "gap_change_eV": 0.136, "conduction_edge": {"shift_eV": 0.138, "weight_kept_percent": 95, "on_the_dopant_percent": 0.4}, "valence_edge": {"shift_eV": 0.002, "weight_kept_percent": 100, "on_the_dopant_percent": 0.0}, "gap_between_the_cell's_filled_and_empty_bands_at_the_k_points_run_eV": 2.963, "conduction_band_at_the_level_that_one_electron_for_each_dopant_would_reach": {"slope_over_the_undoped_band's": 0.98, "with_only_the_seven_nearest_put_down_to_the_array": 0.98, "with_the_array's_own_slowing": 0.96, "weight_kept_percent": 96, "on_the_dopant_percent": 0.3, "on_the_replaced_atom_when_undoped_percent": 1.8}, "scattering_potential_for_electrons_eV_ang3": 73.0, "dopant's_own_levels": [{"shell": "d", "lies": "in the conduction band", "mean_eV": 5.79, "range_eV": [5.62, 5.96], "filled_percent": 0, "on_the_dopant_percent": 48}, {"shell": "d", "lies": "in the conduction band", "mean_eV": 6.44, "range_eV": [6.33, 6.49], "filled_percent": 0, "on_the_dopant_percent": 40}], "energies_looked_at_eV": [-1.2, 6.5]}, "r²SCAN, a meta-GGA": {"k_mesh": "3×3×3, through Γ", "spin": "It was run without spin.", "outcome": "It gives no free carriers.", "undoped_gap_eV": 1.787, "gap_change_eV": 0.14, "conduction_edge": {"shift_eV": 0.137, "weight_kept_percent": 95, "on_the_dopant_percent": 0.4}, "valence_edge": {"shift_eV": -0.003, "weight_kept_percent": 100, "on_the_dopant_percent": 0.0}, "gap_between_the_cell's_filled_and_empty_bands_at_the_k_points_run_eV": 1.926, "conduction_band_at_the_level_that_one_electron_for_each_dopant_would_reach": {"slope_over_the_undoped_band's": 0.98, "with_only_the_seven_nearest_put_down_to_the_array": 0.98, "with_the_array's_own_slowing": 0.96, "weight_kept_percent": 96, "on_the_dopant_percent": 0.3, "on_the_replaced_atom_when_undoped_percent": 1.7}, "scattering_potential_for_electrons_eV_ang3": 69.0, "dopant's_own_levels": [{"shell": "d", "lies": "in the conduction band", "mean_eV": 4.46, "range_eV": [4.31, 4.9], "filled_percent": 0, "on_the_dopant_percent": 53}], "energies_looked_at_eV": [-1.2, 5.4]}, "TASK, a meta-GGA made for band gaps": {"k_mesh": "3×3×3, through Γ", "spin": "It was run without spin.", "outcome": "It gives no free carriers.", "undoped_gap_eV": 2.652, "gap_change_eV": 0.14, "conduction_edge": {"shift_eV": 0.136, "weight_kept_percent": 95, "on_the_dopant_percent": 0.4}, "valence_edge": {"shift_eV": -0.004, "weight_kept_percent": 100, "on_the_dopant_percent": 0.0}, "gap_between_the_cell's_filled_and_empty_bands_at_the_k_points_run_eV": 2.792, "conduction_band_at_the_level_that_one_electron_for_each_dopant_would_reach": {"slope_over_the_undoped_band's": 0.98, "with_only_the_seven_nearest_put_down_to_the_array": 0.98, "with_the_array's_own_slowing": 0.95, "weight_kept_percent": 96, "on_the_dopant_percent": 0.3, "on_the_replaced_atom_when_undoped_percent": 1.7}, "scattering_potential_for_electrons_eV_ang3": 76.0, "dopant's_own_levels": [{"shell": "d", "lies": "in the conduction band", "mean_eV": 5.9, "range_eV": [5.08, 6.49], "filled_percent": 0, "on_the_dopant_percent": 60}], "energies_looked_at_eV": [-1.2, 6.3]}, "LAK, a meta-GGA made for gaps and bonding": {"k_mesh": "3×3×3, through Γ", "spin": "It was run without spin.", "outcome": "It gives no free carriers.", "undoped_gap_eV": 2.192, "gap_change_eV": 0.134, "conduction_edge": {"shift_eV": 0.131, "weight_kept_percent": 95, "on_the_dopant_percent": 0.4}, "valence_edge": {"shift_eV": -0.002, "weight_kept_percent": 100, "on_the_dopant_percent": 0.0}, "gap_between_the_cell's_filled_and_empty_bands_at_the_k_points_run_eV": 2.325, "conduction_band_at_the_level_that_one_electron_for_each_dopant_would_reach": {"slope_over_the_undoped_band's": 0.98, "with_only_the_seven_nearest_put_down_to_the_array": 0.98, "with_the_array's_own_slowing": 0.96, "weight_kept_percent": 96, "on_the_dopant_percent": 0.2, "on_the_replaced_atom_when_undoped_percent": 1.8}, "scattering_potential_for_electrons_eV_ang3": 68.0, "dopant's_own_levels": [{"shell": "d", "lies": "in the conduction band", "mean_eV": 4.65, "range_eV": [4.57, 4.86], "filled_percent": 0, "on_the_dopant_percent": 60}, {"shell": "d", "lies": "in the conduction band", "mean_eV": 5.62, "range_eV": [5.22, 6.01], "filled_percent": 0, "on_the_dopant_percent": 66}], "energies_looked_at_eV": [-1.2, 5.8]}, "agreement": "The methods agree on the number of free carriers. At the undoped lattice the gap widens in HSE06, r²SCAN, TASK and LAK."}, "run_times": ["PBEsol relaxation of a doped cell in VASP, 6 runs (72 atoms): 371 to 871 s each on 8 vCPUs (AMD EPYC, Intel Xeon).", "r²SCAN relaxation of a doped cell in VASP, 3 runs (72 to 96 atoms): 721 to 1,835 s each on 32 vCPUs (AMD EPYC).", "r²SCAN bands of the doped cell in VASP (96 atoms): 1,360 s on 32 vCPUs (AMD EPYC).", "r²SCAN bands of the undoped cell in VASP (96 atoms): 685 s on 32 vCPUs (AMD EPYC).", "TASK bands of the doped cell in VASP (96 atoms): 1,517 s on 32 vCPUs (AMD EPYC).", "TASK bands of the undoped cell in VASP (96 atoms): 937 s on 32 vCPUs (AMD EPYC).", "LAK bands of the doped cell in VASP (96 atoms): 780 s on 32 vCPUs (AMD EPYC).", "LAK bands of the undoped cell in VASP (96 atoms): 694 s on 32 vCPUs (AMD EPYC).", "HSE06 bands of the doped cell in VASP (96 atoms): 16,413 s on 32 vCPUs (AMD EPYC).", "HSE06 bands of the undoped cell in VASP (96 atoms): 11,004 s on 32 vCPUs (AMD EPYC).", "r²SCAN stress of the doped cell in VASP (96 atoms): 1,183 s on 32 vCPUs (AMD EPYC).", "r²SCAN stress of the undoped cell in VASP (96 atoms): 1,261 s on 32 vCPUs (AMD EPYC)."]}